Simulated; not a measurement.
{"formula": "SrLaMnSnO6", "space_group": "P1", "property": "dielectric response", "method": {"name": "r²SCAN+U (U = 1.7 eV on Mn) finite displacements for the vibrations and the Born charges, by forces and Berry phases, and HSE06 perturbation theory for the electronic permittivity, at 0 K, in its magnetic order", "program": "dft", "known_error": "In our tests of this method on magnetic insulators in which HSE06 gave a value, most of them with a U, the electronic permittivity was typically 5% from the measured one (12 crystals, whose mean errors reached 10%), and the static one typically 7% (15, many measured at room temperature, whose mean errors reached 21%)."}, "notes": ["Perturbation theory here doesn't take r²SCAN with spin, so the electronic permittivity is HSE06's, on the same structure.", "The indices and the reflectance, at normal incidence, hold well below the gap and above the vibrations, and the polarisability is by Clausius and Mossotti's relation. A single permittivity is a mean over directions, and the single index and the reflectance follow from the mean electronic permittivity. The principal indices are listed lowest first, and the birefringence is their spread.", "Tensors have x along a and y in the plane of a and b, and a Born tensor is that of the atom at its site's listed position, with a row for each direction of the field. An element's sites are numbered in the structure's order.", "The listed frequencies are harmonic, at Γ and transverse, with each degenerate set given once. Stability away from Γ wasn't calculated.", "The static permittivity is for a cell that keeps its shape, so it leaves out any part from a piezoelectric strain.", "The values leave out spin–orbit coupling.", "The remaining notes are on the crystal's structure and ground state.", "In our tests on oxides, the gap in r²SCAN with a U missed measured ones by 0.5 eV on average, and was about as often too wide as too narrow.", "r²SCAN+U can choose the wrong magnetic order, or give one to a crystal that really has none.", "With a U, an order of the d orbitals can distort a crystal far more than it really does."], "caution": "Some of these results are doubtful; see the notes after them.", "values": {"static_permittivity": 19.8, "electronic_permittivity": 4.45, "ionic_permittivity": 15.3, "refractive_index": 2.11, "principal_refractive_indices": [2.056, 2.132, 2.137], "birefringence": 0.082, "reflectance_below_the_gap": 0.127, "electronic_polarisability_Å3_per_formula_unit": 16.4, "static_permittivity_tensor": [[19.0, 0.3, 0.4], [0.3, 19.9, 0.1], [0.4, 0.1, 20.3]], "electronic_permittivity_tensor": [[4.41, -0.16, -0.06], [-0.16, 4.4, -0.06], [-0.06, -0.06, 4.52]], "born_charges_e": [{"site": "Sr1", "mean": 2.51, "tensor": [[2.57, -0.11, -0.04], [-0.08, 2.5, -0.05], [-0.04, -0.06, 2.48]]}, {"site": "Sr2", "mean": 2.52, "tensor": [[2.63, 0.11, 0], [0.07, 2.49, -0.02], [-0.04, 0.03, 2.43]]}, {"site": "La1", "mean": 4.23, "tensor": [[4.29, -0.27, -0.01], [-0.32, 4.23, -0.15], [-0.09, -0.17, 4.18]]}, {"site": "La2", "mean": 4.26, "tensor": [[4.45, 0.26, -0.11], [0.32, 4.19, -0.13], [-0.13, 0.1, 4.13]]}, {"site": "Mn1", "mean": 3.38, "tensor": [[3.48, -0.34, 0.08], [-0.47, 2.99, -0.35], [-0.28, -0.16, 3.68]]}, {"site": "Mn2", "mean": 3.42, "tensor": [[3.04, -0.54, 0.12], [-0.44, 3.51, -0.13], [-0.28, 0.05, 3.72]]}, {"site": "Sn1", "mean": 4.47, "tensor": [[4.18, -0.69, -0.33], [-0.4, 4.41, 0.1], [0.25, -0.21, 4.82]]}, {"site": "Sn2", "mean": 4.48, "tensor": [[4.32, -0.35, -0.31], [-0.62, 4.31, 0.27], [0.3, 0.08, 4.81]]}, {"site": "O1", "mean": -2.49, "tensor": [[-2.44, 0.07, 0.1], [0.06, -1.59, 0.04], [0.21, -0.02, -3.43]]}, {"site": "O2", "mean": -2.43, "tensor": [[-2.32, -0.24, -0.01], [-0.16, -2.71, 0.43], [-0.18, 0.39, -2.25]]}, {"site": "O3", "mean": -2.4, "tensor": [[-2.53, -0.06, 0.32], [-0.21, -2.46, -0.25], [0.21, -0.3, -2.22]]}, {"site": "O4", "mean": -2.42, "tensor": [[-2.75, 0.73, 0.12], [0.76, -2.67, 0.22], [0.15, 0.18, -1.83]]}, {"site": "O5", "mean": -2.46, "tensor": [[-2.71, 0.81, -0.32], [0.71, -2.84, -0.01], [-0.35, 0.02, -1.83]]}, {"site": "O6", "mean": -2.43, "tensor": [[-1.75, -0.19, 0.09], [-0.22, -2.02, -0.2], [0.14, -0.13, -3.52]]}, {"site": "O7", "mean": -2.48, "tensor": [[-2.45, -0.18, 0.15], [-0.22, -1.56, -0.09], [0.23, -0.08, -3.43]]}, {"site": "O8", "mean": -2.45, "tensor": [[-2.51, 0.65, 0.05], [0.69, -3.06, 0.47], [0.1, 0.37, -1.78]]}, {"site": "O9", "mean": -2.49, "tensor": [[-2.79, 0.63, -0.28], [0.8, -2.85, -0.2], [-0.33, -0.19, -1.82]]}, {"site": "O10", "mean": -2.39, "tensor": [[-2.49, -0.1, -0.16], [-0.21, -2.35, 0.28], [-0.34, 0.23, -2.32]]}, {"site": "O11", "mean": -2.4, "tensor": [[-2.47, -0.2, 0.45], [-0.06, -2.43, -0.14], [0.29, -0.19, -2.3]]}, {"site": "O12", "mean": -2.45, "tensor": [[-1.74, -0.01, 0.08], [0.03, -2.11, -0.09], [0.16, 0.04, -3.51]]}], "infrared_active_frequencies_cm-1": [84, 89, 98, 105, 114, 125, 136, 142, 147, 149, 152, 155, 157, 166, 167, 173, 174, 187, 217, 228, 235, 251, 252, 257, 264, 271, 275, 276, 284, 293, 303, 311, 313, 316, 337, 342, 370, 376, 382, 390, 391, 411, 421, 440, 463, 472, 477, 489, 563, 572, 581, 589, 590, 594, 656, 665, 703], "permittivity_that_each_adds": [0.21, 0.15, 0.11, 0.12, 0.13, 0.35, 0.43, 0.97, 0.5, 0.99, 0.62, 0.27, 0.49, 0.86, 0.08, 0.23, 0.02, 0.02, 0.15, 0.47, 0.05, 0.12, 0.08, 0.3, 1.34, 1.6, 0.05, 0.32, 0.07, 0.76, 0.47, 0.35, 0.11, 0.02, 0.15, 0.16, 0.43, 0.6, 0.03, 0.02, 0.02, 0.06, 0.01, 0.01, 0.0, 0.0, 0.01, 0.0, 0.01, 0.24, 0.01, 0.24, 0.15, 0.31, 0.0, 0.0, 0.0], "other_optical_frequencies_cm-1": [], "highest_polar_longitudinal_frequency_cm-1": 720}, "structure": {"cell": {"a": 5.713, "b": 5.761, "c": 7.825, "alpha": 89.38, "beta": 89.6, "gamma": 86.27}, "sites": [["Sr", "1a", 0, 0, 0], ["Sr", "1a", 0.4937, 0.5571, 0.5018], ["La", "1a", 0.007, 0.0736, 0.5006], ["La", "1a", 0.5118, 0.4932, 0.0029], ["Mn", "1a", 0.0031, 0.5335, 0.2507], ["Mn", "1a", 0.5003, 0.0294, 0.752], ["Sn", "1a", 0.5024, 0.0269, 0.2519], ["Sn", "1a", 0.9996, 0.536, 0.7509], ["O", "1a", 0.0853, 0.547, 0.0091], ["O", "1a", 0.1976, 0.8096, 0.7095], ["O", "1a", 0.2226, 0.8342, 0.2926], ["O", "1a", 0.2753, 0.3218, 0.289], ["O", "1a", 0.284, 0.2998, 0.7089], ["O", "1a", 0.4324, 0.0579, 0.9928], ["O", "1a", 0.5854, 0.0141, 0.5105], ["O", "1a", 0.7011, 0.7521, 0.7968], ["O", "1a", 0.7178, 0.7298, 0.2085], ["O", "1a", 0.7686, 0.2383, 0.2153], ["O", "1a", 0.7869, 0.2708, 0.7899], ["O", "1a", 0.9311, 0.5114, 0.4916]], "relaxed_in": "r²SCAN+U (U = 1.7 eV on Mn)", "starting_structure": "a calculated one from the Alexandria database"}, "ground_state": {"method": "r²SCAN+U", "program": "dft", "energy_above_hull_meV_per_atom": 33, "magnetic_order": "ferromagnetic"}, "notes_on_the_results": {"notes": ["Of the 15.3 that the ions add to the mean permittivity, 1.60 comes from the vibration at 271 cm⁻¹ (kinetic energy 69% O and 23% Sn) and 1.34 from that at 264 cm⁻¹ (57% O and 35% Sn). The lowest vibration that adds 0.1 or more is at 84 cm⁻¹ (58% La, 18% O and 18% Sr), and adds 0.21. The polar vibrations' mean frequency, weighted by what each adds and taken over inverse squares, is 186 cm⁻¹.", "The lowest optical vibration's kinetic energy is 58% La, 18% O and 18% Sr, and the highest one's 100% O.", "Where the gap without exact exchange is narrow or closed, as it is here, HSE06's electronic permittivity can be far off.", "For comparison, the crystal was relaxed again and calculated wholly in PBEsol, with a U of 3.9 eV on Mn. Its volume there is 0.6% smaller. Its gap on the k-mesh is then 0.89 eV. That gives a mean electronic permittivity of 5.54 and a static one of 20.8, with the lowest vibration at 83 cm⁻¹. That relaxation, and any run in PBEsol with phonons or Berry phases, count in this record's times, but not in its values.", "The remaining notes are on the crystal's structure and ground state.", "The crystal's relaxation began in space group Pc with 20 atoms in the primitive cell, and didn't keep that symmetry.", "The gap depends on the magnetic order: on the k-points of the final runs in r²SCAN+U, an order with opposed spins at +3.6 meV per Mn has a gap about 0.6 eV wider than the given order's."]}, "run_times": {"this_property": ["r²SCAN+U finite-difference Γ-point phonons with their ground state (20 atoms, 96 k-points, spin-polarised): 32 min on 16 vCPUs (AMD EPYC).", "r²SCAN+U single point with Berry-phase polarisation, 121 runs (20 atoms, 245 k-points, spin-polarised): 45 to 86 s each on 16 vCPUs (AMD EPYC), summing to 2.4 h.", "HSE06 single point (20 atoms, 36 k-points, spin-polarised): 10 min on 16 vCPUs (AMD EPYC).", "HSE06 DFPT permittivity and Born charges with their ground state (20 atoms, 36 k-points, further k-points of its own for the field's response, spin-polarised): 11 min on 32 vCPUs (AMD EPYC).", "PBEsol+U single point, 5 runs (spin-polarised): from 18 s (40 atoms, 16 k-points) to 1.7 min (40 atoms, 96 k-points) on 16 vCPUs (AMD EPYC), summing to 4.5 min.", "PBEsol+U search for the lowest filling of the orbitals (40 atoms, 8 k-points, spin-polarised, light settings): 86 s on 4 vCPUs (AMD EPYC).", "PBEsol+U relaxation (40 atoms, 36 k-points, spin-polarised, 5 steps): 80 s on 16 vCPUs (AMD EPYC).", "PBEsol+U single point with band energies, 2 runs (20 atoms, 150 k-points, spin-polarised): 44 s (bands at 22 k-points) and 95 s (bands at 276 k-points) on 16 vCPUs (AMD EPYC).", "PBEsol+U DFPT Γ-point phonons, permittivity and Born charges with their ground state (20 atoms, 96 k-points, further k-points of its own for the field's response, spin-polarised): 12 min on 16 vCPUs (AMD EPYC).", "Together these used 60 vCPU-hours."]}}